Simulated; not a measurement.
{"film": "amorphous SiO₂ of ordinary density, built by bond switching", "gas": "Xe", "method": "Plane-wave PAW DFT in VASP 6.6.1, at Γ, in fixed periodic cells with one neutral molecule or atom of the gas. The learned potential PET-MAD-S 1.6, with D3, proposed the sites and paths, and chose the optimiser's steps. Any structure here was then relaxed on r²SCAN+rVV10's own forces, with a cutoff of 400 eV and VASP's standard PAW datasets for most non-metals. Those settings also gave the vibrations, and leave multiple bonds such as N₂'s about 1% too long. Energies are single points at those structures, with more accurate datasets and a cutoff of 600 eV, in r²SCAN+rVV10, rev-vdW-DF2, PBE0-D3(BJ) and r²SCAN. The last lacks long-range dispersion, and any of them may prefer another site or path than the first's. Spin is assumed to be absent. Energies have no zero-point or thermal term, unless they say so.", "cells": "The film is modelled by 5 periodic cells, with no surface, which were chosen from 12 for a low energy and a wide gap. Each was built from chosen groups, with no dangling bond, by Wooten, Winer and Weaire's bond switching on our own rough springs, at a chosen 2.2 g/cm³, so its chemistry is assumed, and a deposited film has more defects. The learned potential PET-MAD-S 1.6 then relaxed each, with or without a brief anneal, and kept whichever of 50 or more local disturbances lowered it, and r²SCAN+rVV10 relaxed it to zero stress. This case tried 5 of them, with their atoms relaxed again in VASP.", "check_against_measurements": "This case has no verdict of its own. r²SCAN+rVV10's medians, with zero-point energy, were compared with measurements by marks that were set beforehand. Plain, melt-quenched amorphous SiO₂ passes, against silica glass. For He, Ne, H₂, O₂, Ar and N₂ the barriers to diffusion are off by 0.11 eV (14%) on average, and the permeabilities, at 200 to 1,000 °C, by a factor of 5. With Kr too, the permeabilities' activation energies are off by 0.16 eV (19%). Ar's barriers are too high, and O₂'s and N₂'s too low. SiO₂ of ordinary density that was built by bond switching is too open: its permeabilities are about 30 times too high, and their activation energies just miss their mark of 25%. A looser set of four barriers to diffusion, whose real films may differ from these cells, is off by 44%, and misses its mark of 35%. He's in amorphous ZrSiO₄ is within 1%, and water's is too low by under 10% in SiO₂ and by about a quarter in porous SiCOH, but H₂'s in hydrogenated carbon is six times too high. Against membranes that probably have pores or defects, with no mark, the activation energies of He and H₂ in SiC:H are six to eight times too high, and in the most methylated SiCOH, He's is about 20% too high and CO₂'s a third of the measured one. So a deposited film may pass a gas far more easily than these cells do.", "known_errors": "These are of the barrier to permeation in r²SCAN+rVV10, with percentages of the values' mean size. A case's cells scatter by 0.42 eV (37%) on average, as a standard deviation, so a median of five is itself rough. In cells of 22 films, nearly all of light elements, eight k-points or single points in a second code (our DFT code) each moved it by under 0.01 eV (under 1%) on average. Relaxing at the final settings moved it by 0.02 eV (1%), mostly through one cell that fell by a fifth. In the learned potential, eight copies of the cell with one molecule lowered it by 0.04 eV (3%) on average, and by up to 0.12 eV, in the 20 that converged. A harder search from another seed gave the same value, to 0.03 eV, in 24 of 28 cells, a lower one in two, a higher one in one, and no path in one. ", "film_alone": {"atoms_in_a_cell": {"Si": 36, "O": 72}, "density_g_per_cm3": 2.24, "median_gap_at_Γ_eV": {"r²SCAN+rVV10": 6.28, "rev-vdW-DF2": 5.5, "PBE0-D3(BJ)": 8.31, "r²SCAN": 6.41}}, "definitions": "A cell's path is the lowest that was found on which the gas can go on without end, in any one direction, through the periodic film. A window is a narrow place between two voids, and a top is a maximum of the energy along a path. The barrier to permeation is the highest top's energy minus the free gas's, and is negative where the whole path lies below that. The barrier to diffusion is that top's energy minus the cell's lowest site's, for a gas that has come to equilibrium among the sites. The gas has to stay whole, with no new covalent bond, though it may bind to a metal's ion, and H₂O, NH₃, HF and H₂ to any cation. Nothing here includes pinholes, cracks, grain boundaries, pores wider than a cell or transport after a reaction, any of which can carry far more in a real film. The potential searched the windows, dropping any hop in which the gas reacts, and it alone shows that a path joins up. DFT converged those of its tops that could be the highest, and their rivals, and then relaxed to both sides of the highest. A ring is a loop of the film's bonds at that top. The gas is followed in straight lines from the top to the minima on both sides, and may cross the smallest ring well before or after the top, which counts only if that ring is still whole. A larger ring is also named if one was found around the gas at the top. A top's lowest vibration is taken for the one along the path, and is left out. The gas's vibrations are harmonic, with the film held. One whose force constant is negative or under 0.05 eV/Å² is listed as soft, and is raised to that wherever it's used. The film's strain energy is that of its atoms as they stand, with the gas taken away, minus the relaxed film's. Two of the film's atoms count as bonded up to 0.33 Å beyond their covalent radii's sum, but not a metal to a metal, Si or Ge, nor two cations that only share an edge. A bond is listed as broken or made only if their distance also changes by more than 0.5 Å.", "cells_with_a_value": 5, "median_barrier_to_permeation_eV": {"r²SCAN+rVV10": 2.48, "rev-vdW-DF2": 2.48, "PBE0-D3(BJ)": 2.44, "r²SCAN": 2.88}, "methods_with_dispersion_agree_on_that": {"on_the_sign": true, "spread_eV": 0.04, "as_a_percent_of_r²SCAN+rVV10's": 2}, "median_barrier_to_diffusion_eV": {"r²SCAN+rVV10": 2.65, "rev-vdW-DF2": 2.62, "PBE0-D3(BJ)": 2.66, "r²SCAN": 2.75}, "r²SCAN+rVV10's_medians_with_the_gas's_zero-point_energy_eV": {"permeation": 2.49, "diffusion": 2.67}, "rough_permeability": {"about": "By transition-state theory at each cell's highest top alone: (kT/h) × (q_top/q_gas) × exp(−E/kT) × L²/(3V) ÷ RT. E is the barrier to permeation with no zero-point energy, L the path's repeat and V the cell's volume. q_top is the partition function of the gas's vibrations there, less the lowest, and q_gas the free ideal gas's in a unit volume, both from the bottoms of their wells. Every method takes r²SCAN+rVV10's vibrations. For a dilute gas, the flux through a film is this times the difference in pressure, divided by the thickness. It leaves out other paths and tops, tunnelling, the film's own motion and any change in the film on heating. It's therefore uncertain by a power of ten at best, and by many where the barrier is high, the film is cold or the cells differ.", "median_log10_of_mol_per_m_s_Pa": {"25 °C": {"r²SCAN+rVV10": -56.7, "rev-vdW-DF2": -56.7, "PBE0-D3(BJ)": -56.1, "r²SCAN": -63.5}, "200 °C": {"r²SCAN+rVV10": -41.1, "rev-vdW-DF2": -41.1, "PBE0-D3(BJ)": -40.7, "r²SCAN": -45.4}, "400 °C": {"r²SCAN+rVV10": -33.2, "rev-vdW-DF2": -33.2, "PBE0-D3(BJ)": -32.9, "r²SCAN": -36.2}, "900 °C": {"r²SCAN+rVV10": -25.1, "rev-vdW-DF2": -25.2, "PBE0-D3(BJ)": -25.0, "r²SCAN": -26.9}}, "r²SCAN+rVV10's_in_each_cell": {"25 °C": [-36.5, -69.6, -57.4, -53.2, -56.7], "200 °C": [-28.4, -49.3, -41.6, -38.9, -41.1], "400 °C": [-24.2, -39.0, -33.6, -31.7, -33.2], "900 °C": [-20.0, -28.6, -25.5, -24.4, -25.1]}}, "by_cell": {"cell 1": {"search": "The potential tried 71 windows and relaxed 9 hops among 8 sites, in 8,516 force calls. The path repeats after 12.2 Å. DFT was run at 1 of its 4 tops, and at 0 of rival paths.", "highest_top": {"energy_above_the_free_gas_eV": {"r²SCAN+rVV10": 1.29, "rev-vdW-DF2": 1.35, "PBE0-D3(BJ)": 1.24, "r²SCAN": 1.67}, "r²SCAN+rVV10": {"it_is": "a converged saddle", "zero-point_energy_above_the_free_gas's_eV": 0.01, "gas's_wavenumbers_per_cm": [90, 140], "nearest_contacts_Å": "Xe···O 2.92, Xe···O 2.97, Xe···O 3.00, Xe···O 3.02, Xe···O 3.06, Xe···Si 3.20", "gas's_Bader_charge": 0.06, "from_its_centre_to_the_untouched_film's_nearest_atom_Å": 2.56, "film's_largest_move_Å": "O 0.37", "film's_strain_energy_eV": 0.55, "film's_bonds_changed": "none", "film's_atoms_within_4_Å_of_that_centre": "O 0.57 -2.76 -0.78; O -1.82 1.90 -1.38; O -2.56 0.94 1.26; O 2.72 -1.09 -0.74; O 1.10 2.39 1.57; Si -2.37 2.14 0.15; O 2.74 0.26 1.65; O -2.14 -2.46 -0.57; Si 3.50 -0.05 0.24; Si 2.16 -2.58 -1.01; O -1.39 3.20 0.90; Si -0.90 -3.27 -1.24; Si 2.15 1.54 2.46; O 3.55 1.40 -0.48; O -2.00 -2.67 1.97; Si 0.06 3.62 1.48; O -1.17 1.23 3.58; Si -2.58 0.88 2.89"}}, "barrier_to_diffusion_eV": {"r²SCAN+rVV10": 1.56, "rev-vdW-DF2": 1.56, "PBE0-D3(BJ)": 1.54, "r²SCAN": 1.59}, "the_step_across_that_top_in_r²SCAN+rVV10": {"gas's_move_Å": 7.0, "film's_largest_move_Å": 0.3, "smallest_ring_found_that_the_gas_passes_through": "Si₈O₈", "larger_ring_found_around_the_gas_at_the_top": "Si₁₀O₁₀", "top_above_the_minima_on_its_two_sides,_at_the_relaxations'_settings_eV": [0.99, 1.2]}}, "cell 2": {"search": "The potential tried 71 windows and relaxed 6 hops among 11 sites, in 7,475 force calls. The path repeats after 11.5 Å. DFT was run at 1 of its 2 tops, and at 0 of rival paths.", "highest_top": {"energy_above_the_free_gas_eV": {"r²SCAN+rVV10": 3.22, "rev-vdW-DF2": 3.22, "PBE0-D3(BJ)": 3.11, "r²SCAN": 3.61}, "r²SCAN+rVV10": {"it_is": "a converged saddle", "zero-point_energy_above_the_free_gas's_eV": 0.02, "gas's_wavenumbers_per_cm": [140, 180], "nearest_contacts_Å": "Xe···O 2.77, Xe···O 2.78, Xe···O 2.79, Xe···O 2.80, Xe···Si 2.91, Xe···O 2.91", "gas's_Bader_charge": 0.08, "from_its_centre_to_the_untouched_film's_nearest_atom_Å": 2.19, "film's_largest_move_Å": "O 0.60", "film's_strain_energy_eV": 1.2, "film's_bonds_changed": "none", "film's_atoms_within_4_Å_of_that_centre": "O 0.55 -2.62 0.72; O -1.54 -2.08 -1.01; O 0.45 2.64 -0.79; O -0.81 0.90 -2.53; Si 0.29 2.76 0.88; O 0.64 1.83 2.18; O 0.64 -0.76 2.81; Si 1.30 -1.99 1.99; Si -0.57 2.41 -2.04; Si -0.57 -3.16 -0.29; O 2.75 -1.50 1.44; O -1.32 3.09 1.00; Si 0.65 0.76 3.39; O -2.02 2.97 -1.58; Si -0.84 0.00 -3.85; Si -2.30 -2.14 -2.42"}}, "barrier_to_diffusion_eV": {"r²SCAN+rVV10": 3.57, "rev-vdW-DF2": 3.51, "PBE0-D3(BJ)": 3.49, "r²SCAN": 3.61}, "the_step_across_that_top_in_r²SCAN+rVV10": {"gas's_move_Å": 5.6, "film's_largest_move_Å": 0.3, "smallest_ring_found_that_the_gas_passes_through": "Si₇O₇", "top_above_the_minima_on_its_two_sides,_at_the_relaxations'_settings_eV": [2.91, 3.59]}}, "cell 3": {"search": "The potential tried 71 windows and relaxed 13 hops among 12 sites, in 10,309 force calls. The path repeats after 11.6 Å. DFT was run at 1 of its 3 tops, and at 0 of rival paths.", "highest_top": {"energy_above_the_free_gas_eV": {"r²SCAN+rVV10": 2.51, "rev-vdW-DF2": 2.52, "PBE0-D3(BJ)": 2.48, "r²SCAN": 2.92}, "r²SCAN+rVV10": {"it_is": "a converged saddle", "zero-point_energy_above_the_free_gas's_eV": 0.02, "gas's_wavenumbers_per_cm": [130, 160], "nearest_contacts_Å": "Xe···O 2.77, Xe···O 2.90, Xe···O 2.90, Xe···O 2.95, Xe···O 2.96, Xe···O 3.10", "gas's_Bader_charge": 0.06, "from_its_centre_to_the_untouched_film's_nearest_atom_Å": 2.25, "film's_largest_move_Å": "O 0.66", "film's_strain_energy_eV": 1.07, "film's_bonds_changed": "none", "film's_atoms_within_4_Å_of_that_centre": "O -1.23 0.76 -2.37; O 0.89 -2.11 1.78; O 1.90 0.86 2.01; O -1.80 -2.10 1.05; O 2.55 1.38 -0.57; O -2.54 1.76 -0.21; Si 2.95 0.61 0.79; Si -2.62 0.83 -1.54; O 3.01 -1.00 0.60; O -3.01 -0.65 -1.05; Si -0.64 -2.46 2.12; Si -2.59 -2.08 -0.36; O -0.45 3.32 0.22; O 0.96 2.34 -2.49; O -1.65 -2.89 -1.41; Si 2.47 -2.24 1.53; Si -0.27 1.66 -3.31; Si 2.21 2.67 -1.49; O -0.18 -1.81 -3.34; Si -1.99 3.29 -0.24; O -1.00 -1.63 3.47"}}, "barrier_to_diffusion_eV": {"r²SCAN+rVV10": 2.47, "rev-vdW-DF2": 2.39, "PBE0-D3(BJ)": 2.45, "r²SCAN": 2.5}, "the_step_across_that_top_in_r²SCAN+rVV10": {"gas's_move_Å": 4.7, "film's_largest_move_Å": 0.6, "smallest_ring_found_that_the_gas_passes_through": "Si₇O₇", "top_above_the_minima_on_its_two_sides,_at_the_relaxations'_settings_eV": [1.29, 0.98]}}, "cell 4": {"search": "The potential tried 71 windows and relaxed 6 hops among 15 sites, in 6,245 force calls. The path repeats after 12.3 Å. DFT was run at 1 of its 3 tops, and at 0 of rival paths.", "highest_top": {"energy_above_the_free_gas_eV": {"r²SCAN+rVV10": 2.26, "rev-vdW-DF2": 2.24, "PBE0-D3(BJ)": 2.21, "r²SCAN": 2.63}, "r²SCAN+rVV10": {"it_is": "a converged saddle", "zero-point_energy_above_the_free_gas's_eV": 0.02, "gas's_wavenumbers_per_cm": [130, 150], "nearest_contacts_Å": "Xe···O 2.74, Xe···O 2.92, Xe···O 2.93, Xe···O 2.94, Xe···O 2.94, Xe···Si 3.31", "gas's_Bader_charge": 0.06, "from_its_centre_to_the_untouched_film's_nearest_atom_Å": 2.21, "film's_largest_move_Å": "O 0.63", "film's_strain_energy_eV": 0.95, "film's_bonds_changed": "none", "film's_atoms_within_4_Å_of_that_centre": "O 0.51 0.78 -2.57; O -1.40 -1.79 1.83; O 1.08 2.38 1.31; O -0.33 0.43 2.89; O -1.32 -2.51 -0.75; Si 0.67 1.70 2.76; Si -0.03 -2.88 -1.66; O 2.26 2.14 -1.17; Si 2.08 1.09 -2.38; O 1.32 -3.02 -0.78; Si -0.69 -1.14 3.12; Si 2.47 2.32 0.41; O 0.29 -1.86 -2.88; Si -0.12 -0.42 -3.46; Si -1.93 -2.83 0.72; O 3.00 -0.20 -2.00; O -1.72 -0.35 -3.29; O 3.41 1.18 1.14"}}, "barrier_to_diffusion_eV": {"r²SCAN+rVV10": 2.65, "rev-vdW-DF2": 2.62, "PBE0-D3(BJ)": 2.66, "r²SCAN": 2.75}, "the_step_across_that_top_in_r²SCAN+rVV10": {"gas's_move_Å": 5.7, "film's_largest_move_Å": 0.6, "smallest_ring_found_that_the_gas_passes_through": "Si₇O₇", "top_above_the_minima_on_its_two_sides,_at_the_relaxations'_settings_eV": [1.47, 2.65]}}, "cell 5": {"search": "The potential tried 71 windows and relaxed 7 hops among 11 sites, in 7,866 force calls. The path repeats after 11.9 Å. DFT was run at 1 of its 2 tops, and at 0 of rival paths.", "highest_top": {"energy_above_the_free_gas_eV": {"r²SCAN+rVV10": 2.48, "rev-vdW-DF2": 2.48, "PBE0-D3(BJ)": 2.44, "r²SCAN": 2.88}, "r²SCAN+rVV10": {"it_is": "a converged saddle", "zero-point_energy_above_the_free_gas's_eV": 0.02, "gas's_wavenumbers_per_cm": [80, 160], "nearest_contacts_Å": "Xe···O 2.81, Xe···O 2.84, Xe···O 2.85, Xe···O 2.95, Xe···Si 3.21, Xe···O 3.23", "gas's_Bader_charge": 0.06, "from_its_centre_to_the_untouched_film's_nearest_atom_Å": 2.06, "film's_largest_move_Å": "O 0.82", "film's_strain_energy_eV": 1.4, "film's_bonds_changed": "none", "film's_atoms_within_4_Å_of_that_centre": "O -0.32 0.83 2.66; O 0.35 0.65 -2.74; O 1.14 -1.82 -1.88; O -2.58 0.83 1.18; Si 1.44 -0.53 -2.82; O 2.12 -0.35 2.41; Si 0.75 -0.21 3.24; O 1.50 -3.00 0.50; Si -1.91 1.10 2.61; Si -3.35 0.98 -0.22; O -2.64 2.04 -1.22; Si 2.09 -2.78 -0.99; O 2.86 0.09 -2.27; O 3.64 0.29 0.39; O 0.06 -1.65 3.30; O -3.58 -0.45 -0.96; Si 3.83 -0.44 -1.07"}}, "barrier_to_diffusion_eV": {"r²SCAN+rVV10": 2.72, "rev-vdW-DF2": 2.64, "PBE0-D3(BJ)": 2.71, "r²SCAN": 2.77}, "the_step_across_that_top_in_r²SCAN+rVV10": {"gas's_move_Å": 6.2, "film's_largest_move_Å": 0.2, "smallest_ring_found_that_the_gas_passes_through": "Si₈O₈", "top_above_the_minima_on_its_two_sides,_at_the_relaxations'_settings_eV": [2.61, 2.54]}}}, "run_times": ["r²SCAN+rVV10 relaxation and vibrations of the free gas, in VASP (1 atoms): 48 s on 16 vCPUs (AMD EPYC).", "single points in r²SCAN+rVV10, then rev-vdW-DF2, then r²SCAN, then PBE0-D3(BJ), in VASP, 16 runs (1 to 109 atoms): 169 to 1,913 s each on 16 vCPUs (AMD EPYC, Intel Xeon).", "r²SCAN+rVV10 relaxation of the film alone, in VASP, 10 runs (108 atoms): 242 to 533 s each on 16 vCPUs (AMD EPYC, Intel Xeon).", "the search for sites and paths with the learned potential PET-MAD-S 1.6, 5 runs (109 atoms): 1,214 to 2,740 s each on 16 vCPUs (AMD EPYC, Intel Xeon).", "r²SCAN+rVV10 relaxation of the gas at a site, in VASP, 13 runs (109 atoms): 164 to 697 s each on 16 vCPUs (AMD EPYC, Intel Xeon).", "r²SCAN+rVV10 search for the saddle at a top, in VASP, 5 runs (109 atoms): 347 to 470 s each on 16 vCPUs (AMD EPYC, Intel Xeon).", "r²SCAN+rVV10 relaxations from both sides of the highest top, in VASP, 5 runs (109 atoms): 1,120 to 1,966 s each on 16 vCPUs (AMD EPYC, Intel Xeon).", "single points in r²SCAN+rVV10, in VASP, 10 runs (108 atoms): 237 to 578 s each on 16 vCPUs (AMD EPYC, Intel Xeon).", "r²SCAN+rVV10 vibrations of the gas in the held film, in VASP, 10 runs (109 atoms): 394 to 667 s each on 16 vCPUs (AMD EPYC, Intel Xeon)."]}